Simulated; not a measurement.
{"formula": "FeNi", "space_group": "I4_1/amd", "property": "Bader charges", "method": {"name": "r²SCAN, with Bader's analysis of the density", "program": "our DFT code", "known_error": "In our tests on over 100 crystals, our DFT code's and VASP's mean charges of an element differed by 0.01 e in the median, and by about 0.3 e at most, in perchlorates, where our DFT code's match a calculation with all the electrons."}, "notes": ["A Bader charge is not an oxidation state: in a salt it's usually smaller, and in an alloy it also counts how the atoms share the space.", "Our own script averages the atoms' charges, and gives any maximum of the density on a bond between two like atoms of a non-metal or metalloid to those atoms.", "Electrons between the atoms, as in an electride, count as an atom's unless the density has a maximum there.", "The remaining notes are on the crystal's structure and ground state.", "r²SCAN puts the magnetic metals Cr, Fe and Co too low in energy beside many of their compounds, so one that has been made can seem unstable, most of all where that element is among its competing phases.", "r²SCAN can give a metal moments that are too large, or that the real one lacks, and can choose the wrong order."], "caution": "The crystal's structure or ground state is in some doubt; see the notes after the results.", "values": {"mean_charges_e": {"Fe": 0.32, "Ni": -0.32}, "mean_basin_volumes_Å3": {"Fe": 10.8, "Ni": 11.8}}, "structure": {"origin_choice": 2, "cell": {"a": 3.508, "c": 7.328}, "sites": [["Fe", "4a", 0, 0.75, 0.125], ["Ni", "4b", 0, 0.25, 0.375]], "relaxed_in": "r²SCAN", "starting_structure": "a calculated one from the Alexandria database"}, "ground_state": {"method": "r²SCAN", "program": "our DFT code", "energy_above_hull_meV_per_atom": 47, "magnetic_order": "ferromagnetic"}, "notes_on_the_results": {"notes": ["The remaining notes are on the crystal's structure and ground state.", "The crystal lies 47 meV per atom above another structure of this formula, a measured one (COD 9010017) in space group P4/mmm."]}, "run_times": {"this_property": ["Our DFT code, r²SCAN single point with Bader charges (4 atoms, 4,800 k-points, spin-polarised): 2.8 min on 4 vCPUs (Intel Xeon)."]}}